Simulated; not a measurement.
{"formula": "SrB2S4", "space_group": "Cccm", "property": "phonon spectrum", "method": {"name": "harmonic phonons by finite displacements in r²SCAN", "program": "The DFT code for the forces and phonopy 4.13 for the interpolation, with our own scripts for the force constants and sums", "known_error": "In our tests of r²SCAN on insulators without moments, the highest optical frequency at Γ, without any longitudinal shift, was typically 1.3% from the measured one (91 crystals) and the entropy at 298 K 1.2% (62), with nine in ten within about 6 and 4%, but one soft polar mode was 30% too low."}, "notes": ["The force constants are from frozen waves at 6 distinct wavevectors, on a superlattice that is at least 10 Å across.", "The LO–TO splitting is from Born charges and ε∞ found by perturbation theory with r²SCAN.", "The sums over the modes are given whether or not the crystal survives to each temperature, and leave out anharmonicity and thermal expansion.", "An instability between the calculated wavevectors could be missed, as could a weak one to a uniform strain.", "The Debye temperature is that of a Debye spectrum with the same mean frequency, and can lie far from the usual one, which rests on the sound waves.", "The dispersion's lines are in the reciprocal axes of the conventional cell, and run from Γ up to the wave that doubles the primitive cell. A point with * is interpolated, which is least sure for the lowest branches, and can make a real mode imaginary. At ζ = 0 the longitudinal modes have their shift for that direction.", "Wavevectors q are in the reciprocal axes of the conventional cell. After ≡ comes the shortest equivalent one.", "The remaining notes are on the crystal's structure and ground state.", "The gap in r²SCAN is typically 20 to 30% too narrow, by our tests."], "values": {"has_imaginary_modes": false, "highest_frequency_cm-1": 795, "optical_frequencies_at_gamma_cm-1": [54, 85, 86, 86, 99, 127, 138, 142, 148, 162, 165, 228, 239, 254, 262, 267, 267, 268, 282, 286, 288, 378, 379, 383, 385, 424, 426, 565, 566, 567, 568, 598, 601, 674, 678, 680, 698, 786, 794], "frequencies_at_zone_boundary_cm-1": {"q = (0, 0, 1/2)": [39, 39, 45, 45, 78, 78, 88, 88, 123, 123, 164, 164, 168, 168, 234, 234, 262, 262, 264, 264, 279, 279, 284, 284, 381, 381, 382, 382, 425, 425, 566, 566, 567, 567, 599, 599, 679, 679, 697, 697, 790, 790], "q = (1/2, 1/2, 1/2)": [69, 82, 91, 102, 104, 106, 138, 139, 144, 150, 175, 176, 176, 178, 210, 210, 217, 218, 258, 262, 263, 269, 321, 323, 323, 325, 417, 417, 418, 419, 591, 592, 593, 593, 656, 667, 672, 672, 719, 722, 726, 737], "q = (1/2, 1/2, 0)": [70, 76, 78, 98, 113, 120, 136, 138, 144, 147, 175, 175, 177, 178, 208, 209, 217, 219, 258, 259, 266, 270, 321, 322, 323, 325, 415, 416, 418, 420, 591, 592, 593, 593, 656, 667, 673, 674, 712, 716, 730, 748], "q = (1, 0, 0) ≡ (0, 1, 0)": [74, 75, 82, 85, 91, 94, 100, 104, 126, 146, 147, 148, 148, 162, 238, 243, 252, 253, 255, 259, 262, 262, 270, 292, 376, 379, 385, 392, 422, 424, 564, 566, 567, 569, 602, 605, 677, 699, 701, 701, 792, 795], "q = (1, 0, 1/2) ≡ (0, 1, 1/2)": [79, 79, 81, 81, 99, 99, 100, 100, 134, 134, 141, 141, 157, 157, 241, 241, 254, 254, 257, 257, 261, 261, 282, 282, 378, 378, 388, 388, 423, 423, 565, 565, 568, 568, 603, 603, 690, 690, 701, 701, 792, 792]}, "dispersion_cm-1": {"(ζ, 0, 0)": {"ζ = 0": [0, 0, 0, 54, 85, 86, 87, 111, 127, 138, 142, 148, 162, 165, 228, 239, 254, 263, 267, 267, 268, 282, 286, 288, 378, 379, 383, 385, 425, 426, 565, 566, 567, 568, 601, 665, 674, 678, 698, 727, 786, 794], "ζ = 1/2*": [74, 79, 86, 96, 99, 121, 138, 138, 146, 148, 173, 176, 177, 177, 206, 214, 215, 218, 256, 260, 267, 269, 321, 322, 323, 324, 416, 416, 418, 420, 590, 592, 593, 593, 662, 662, 672, 674, 709, 717, 731, 749], "ζ = 1": [74, 75, 82, 85, 91, 94, 100, 104, 126, 146, 147, 148, 148, 162, 238, 243, 252, 253, 255, 259, 262, 262, 270, 292, 376, 379, 385, 392, 422, 424, 564, 566, 567, 569, 602, 605, 677, 699, 701, 701, 792, 795]}, "(0, ζ, 0)": {"ζ = 0": [0, 0, 0, 54, 85, 86, 86, 99, 127, 142, 148, 162, 165, 171, 228, 239, 254, 262, 267, 268, 268, 282, 286, 288, 378, 379, 383, 386, 425, 426, 565, 566, 567, 568, 598, 602, 674, 680, 698, 699, 786, 794], "ζ = 1/2*": [46, 49, 65, 78, 88, 89, 94, 103, 125, 136, 142, 157, 164, 165, 233, 241, 253, 257, 261, 264, 270, 272, 275, 291, 377, 381, 382, 389, 423, 425, 565, 566, 567, 568, 601, 604, 676, 691, 698, 700, 790, 793], "ζ = 1": [74, 75, 82, 85, 91, 94, 100, 104, 126, 146, 147, 148, 148, 162, 238, 243, 252, 253, 255, 259, 262, 262, 270, 292, 376, 379, 385, 392, 422, 424, 564, 566, 567, 569, 602, 605, 677, 699, 701, 701, 792, 795]}, "(0, 0, ζ)": {"ζ = 0": [0, 0, 0, 54, 85, 86, 86, 99, 127, 138, 148, 162, 165, 175, 228, 239, 254, 262, 267, 268, 269, 282, 286, 288, 378, 379, 383, 385, 425, 426, 565, 566, 567, 568, 598, 601, 678, 680, 696, 698, 786, 794], "ζ = 1/4*": [21, 23, 41, 51, 67, 85, 92, 108, 110, 134, 157, 163, 165, 173, 230, 238, 256, 263, 266, 267, 271, 283, 285, 286, 379, 380, 383, 384, 425, 426, 565, 566, 567, 567, 598, 600, 678, 680, 696, 698, 787, 793], "ζ = 1/2": [39, 39, 45, 45, 78, 78, 88, 88, 123, 123, 164, 164, 168, 168, 234, 234, 262, 262, 264, 264, 279, 279, 284, 284, 381, 381, 382, 382, 425, 425, 566, 566, 567, 567, 599, 599, 679, 679, 697, 697, 790, 790]}}, "density_of_states": {"bin_width_cm-1": 40, "percent_of_modes": [0, 6, 10, 10, 8, 10, 5, 7, 4, 3, 8, 0, 0, 0, 10, 2, 6, 6, 2, 3]}, "mean_frequency_cm-1": 345, "mean_frequency_by_element_cm-1": {"Sr": 108, "B": 598, "S": 278}, "debye_temperature_of_the_mean_frequency_K": 662, "widest_gap_cm-1": 138, "branch_groups": [{"branches": 30, "range_cm-1": [0, 426], "kinetic_energy_percent": {"S": 75, "Sr": 20}}, {"branches": 12, "range_cm-1": [564, 795], "kinetic_energy_percent": {"B": 87, "S": 13}}], "zero_point_energy_meV_per_atom": 64.2, "vibrational_free_energy_meV_per_atom": {"50 K": 64, "100 K": 62, "200 K": 51, "298 K": 32, "600 K": -61, "1000 K": -240}, "vibrational_entropy_J_per_K_mol_atoms": {"50 K": 1.8, "100 K": 6.1, "200 K": 14.7, "298 K": 21.7, "600 K": 36.7, "1000 K": 48.8}, "isochoric_heat_capacity_J_per_K_mol_atoms": {"50 K": 3.8, "100 K": 9.1, "200 K": 15.7, "298 K": 19.2, "600 K": 23.1, "1000 K": 24.2}, "isochoric_specific_heat_at_298_K_J_per_g_K": 0.567, "mean_on_site_force_constant_N_per_m": {"Sr": 71, "B": 247, "S": 184}, "rms_displacement_along_one_axis_at_298_K_Å": {"Sr": 0.105, "B": 0.09, "S": 0.092}, "rms_displacement_along_one_axis_at_0_K_Å": {"Sr": 0.045, "B": 0.059, "S": 0.05}, "rms_displacement_by_axis_at_298_K_Å": {"Sr": {"a": 0.119, "b": 0.096, "c": 0.097}, "B": {"a": 0.079, "b": 0.095, "c": 0.096}, "S": {"a": 0.082, "b": 0.096, "c": 0.096}}}, "structure": {"cell": {"a": 5.201, "b": 10.26, "c": 10.288}, "sites": [["Sr", "4a", 0, 0, 0.25], ["B", "8l", 0.0002, 0.2534, 0], ["S", "8k", 0.25, 0.25, 0.1395], ["S", "8l", 0.2457, 0.8897, 0]], "relaxed_in": "r²SCAN", "starting_structure": "a calculated one from the Alexandria database"}, "ground_state": {"method": "r²SCAN", "program": "dft", "energy_above_hull_meV_per_atom": 0, "magnetic_order": "none"}, "notes_on_the_results": {"notes": ["The optical frequencies at Γ are without the shift of the longitudinal modes, which takes none above the highest.", "The zone's boundary is listed only where a wave doubles the cell. The softest mode there has 53% of its kinetic energy on Sr and 41% on S, and moves the atoms mostly along a. Sr moves furthest."]}, "run_times": {"this_property": ["r²SCAN single point, 15 runs (14 atoms, 64 k-points): 30 to 52 s each on 4 vCPUs (Intel Xeon), summing to 8.9 min.", "r²SCAN single point, 43 runs (28 atoms, 32 k-points): 10 to 30 s each on 16 vCPUs (Intel Xeon), summing to 12 min.", "r²SCAN DFPT permittivity and Born charges with their ground state (14 atoms, 75 k-points, further k-points of its own for the field's response): 18 s on 16 vCPUs (Intel Xeon).", "phonopy, phonon spectrum and thermal properties from given force constants (14 atoms): 3 s on 4 vCPUs (AMD EPYC).", "phonopy, phonon density of states from given force constants (14 atoms): 2 s on 4 vCPUs (AMD EPYC).", "phonopy, phonon dispersion from given force constants (14 atoms): 2 s on 4 vCPUs (AMD EPYC).", "Together these used 4.0 vCPU-hours."]}}